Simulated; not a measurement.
{"formula": "Ca4Ti3SnSi4O20", "space_group": "P-1", "property": "orbital make-up of the electronic states", "method": {"name": "r²SCAN, with Löwdin's projections of the states", "program": "our DFT code", "known_error": "In our tests on 61 crystals, our DFT code and VASP agreed within 0.05 eV on a centre and 1 point on a share nine times in ten, but another choice of orbitals often changes a share by 10 to 60% of itself, and typically moves a centre by 0.1 eV, or by 0.3 for an early metal's d and 0.7 for a metal's p."}, "notes": ["Our DFT code projects the states on free atoms' orbitals, made orthogonal by Löwdin's method, and our own script averages over energy, so counts and shares are approximate.", "A shell's centre is the mean energy of the middle 80% of its filled states, over all its element's atoms, and its marks are the means around their 10% and 90% points. Its count includes its share of the bonds, so a formally empty shell has one too.", "What a shell has below the lowest energy that is counted, as in the 2s bands of N, O and F, is left out, so its count can be short.", "Energies are from the valence-band top, and states are counted down to −12 eV, or −17 for Sn 5s. A shell may have gaps between its marks, so its centre is a mean and needn't be a level. Weight in a distant band can pull a mark far out, and the centre too.", "The shares of the highest filled and the lowest empty state are means over any states that are degenerate with them. Those within 0.3 eV can differ, since a flatter band nearby can outweigh that state.", "The rest of the states lies in shells that aren't named, such as most elements' outer s, or in no orbital, as between the atoms. Most metals' empty p shells aren't projected on, so their neighbours' counts and shares take in part of that weight.", "The empty d shell of Ca is projected on for the shares, and not for the counts.", "The d shell of Ca is wide enough to take in part of the neighbours' states, so its weight in the filled states can be too high.", "These states are calculated without spin–orbit coupling, which would split Sn 5p.", "The remaining notes are on the crystal's structure and ground state.", "In a wide-gap oxide of Ti, V, Nb, Ta, Mo or W, the gap in r²SCAN is typically 0 to 15% below the measured edge of absorption, by our tests."], "structure": {"cell": {"a": 5.46, "b": 5.493, "c": 13.005, "alpha": 92.21, "beta": 92.6, "gamma": 105.9}, "sites": [["Ca", "2i", 0.0366, 0.7052, 0.3649], ["Ca", "2i", 0.4607, 0.8037, 0.1268], ["Ti", "1a", 0, 0, 0], ["Ti", "2i", 0.247, 0.2538, 0.2472], ["Sn", "1h", 0.5, 0.5, 0.5], ["Si", "2i", 0.1955, 0.5544, 0.8776], ["Si", "2i", 0.3055, 0.9402, 0.6282], ["O", "2i", 0.0811, 0.5077, 0.1875], ["O", "2i", 0.0941, 0.9534, 0.712], ["O", "2i", 0.1953, 0.055, 0.1243], ["O", "2i", 0.2078, 0.33, 0.9547], ["O", "2i", 0.2369, 0.6677, 0.5626], ["O", "2i", 0.2544, 0.8259, 0.9439], ["O", "2i", 0.2846, 0.1578, 0.549], ["O", "2i", 0.291, 0.4467, 0.3695], ["O", "2i", 0.414, 0.546, 0.7965], ["O", "2i", 0.415, 1.0003, 0.3092]], "relaxed_in": "r²SCAN", "starting_structure": "a calculated one from the Materials Project"}, "values": {"filled_shells": {"Ti 3d": {"electrons_per_atom": 1.9, "centre_eV": -2.98, "lower_mark_eV": -4.9, "upper_mark_eV": -1.0}, "Sn 5s": {"electrons_per_atom": 0.6, "centre_eV": -6.74, "lower_mark_eV": -9.2, "upper_mark_eV": -4.0}, "Sn 5p": {"electrons_per_atom": 0.9, "centre_eV": -4.16, "lower_mark_eV": -6.0, "upper_mark_eV": -2.0}, "Si 3p": {"electrons_per_atom": 0.9, "centre_eV": -3.94, "lower_mark_eV": -4.8, "upper_mark_eV": -2.0}, "O 2p": {"electrons_per_atom": 5.1, "centre_eV": -2.21, "lower_mark_eV": -4.8, "upper_mark_eV": -0.5}}, "shares_within_0.3_eV_of_the_valence_band_top_percent": {"O 2p": 95, "Ti 3d": 2, "Ca 3d": 1, "the rest": 2}, "shares_within_0.3_eV_of_the_conduction_band_bottom_percent": {"Ti 3d": 85, "O 2p": 10, "Si 3p": 1, "Ca 3d": 1, "the rest": 2}, "shares_of_the_highest_filled_state_percent": {"O 2p": 95, "Ti 3d": 3, "Ca 3d": 1, "the rest": 2}, "shares_of_the_lowest_empty_state_percent": {"Ti 3d": 86, "O 2p": 8, "Si 3p": 1, "Ca 3d": 1, "the rest": 4}}, "ground_state": {"method": "r²SCAN", "program": "our DFT code", "energy_above_hull_meV_per_atom": 1, "magnetic_order": "none"}, "run_times": {"this_property": ["Our DFT code, r²SCAN single point with density of states, 2 runs (32 atoms, 75 k-points, 605-point k-mesh for the density of states): 98 s to 1.9 min each on 16 vCPUs (AMD EPYC).", "Of these, the runs added for the analysis of the shells (methods run: r²SCAN) used 26 vCPU-minutes.", "Of these, the runs added for the analysis of the band edges (methods run: r²SCAN) used 30 vCPU-minutes.", "A calculation may also rest on runs that weren't added for it."]}}